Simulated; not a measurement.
{"formula": "Ce2Ta2O7Cl2", "space_group": "C2/m", "property": "relaxed structure and formation energy", "method": {"name": "r²SCAN+U (U = 1 eV on Ce)", "program": "dft", "known_error": "On oxides and halides of Ce and uranium in our tests, it missed measured formation enthalpies by 0.04 eV per atom on average."}, "notes": ["A learned potential took the relaxation's first steps, and DFT finished it. No distortion of lower symmetry was looked for, except any that an order of spins or orbitals brings, so the crystal may be unstable against one.", "The values with spin–orbit coupling rest on a further run, with no atom moved and the spins started along c. All the others leave it out.", "The hull is built from a list of measured and predicted phases of these elements, in the same method. Most of those were relaxed by a learned potential and then loosely by DFT, which in a few left the potential's cell as it was.", "The energies of the metals with a U, and of O₂, F₂ and Cl₂, each have a shift that is fitted to measured formation enthalpies.", "A label such as O1 counts that element's sites, in the structure's order.", "The formation energy is relative to Ce's fitted energy, bcc Ta, O₂'s fitted energy and Cl₂'s fitted energy.", "Our list of phases has no other structure of this formula, so none was compared.", "The electrons with a U may settle in several states, and this is the lowest that a search found in this cell. The moment on Ce is the spin alone, without the orbital moment, which opposes the spin and is usually larger.", "Its gap is called direct or indirect in the zone of the magnetic cell, which is twice as large as the crystal's primitive cell and folds its bands.", "The formation energy isn't corrected for spin–orbit coupling.", "In our tests on UO₂, CeO₂ and CeF₃, the gap in r²SCAN+U was about 1 to 3 eV too narrow (against the measured gaps in Chen and Kaltsoyannis, J. Phys. Chem. C 126, 11426, 2022; Lukens et al., Chemical Science, 2023; and Itoh et al., Journal of Luminescence, 2009).", "r²SCAN+U can choose the wrong magnetic order, or give one to a crystal that really has none."], "caution": "Some of these results are doubtful; see the notes after them.", "structure": {"cell": {"a": 15.508, "b": 3.947, "c": 6.921, "beta": 113.51}, "sites": [["Ce", "4i", 0.3085, 0, 0.3375], ["Ta", "4i", 0.034, 0, 0.2975], ["O", "2a", 0, 0, 0], ["O", "4i", 0.0798, 0, 0.6513], ["O", "4i", 0.1733, 0, 0.4286], ["O", "4i", 0.4561, 0, 0.6678], ["Cl", "4i", 0.3224, 0, 0.933]], "relaxed_in": "r²SCAN+U (U = 1 eV on Ce)", "before_relaxation": {"source": "a calculated one, made by putting other elements into a structure from the Materials Project or the Crystallography Open Database and relaxing it with the learned potential PET-OMat", "space_group": "C2/m", "cell": {"a": 15.606, "b": 3.963, "c": 6.954, "beta": 113.64}, "sites": [["Ce", "4i", 0.3089, 0, 0.3394], ["Ta", "4i", 0.0344, 0, 0.2992], ["O", "2a", 0, 0, 0], ["O", "4i", 0.081, 0, 0.6523], ["O", "4i", 0.1747, 0, 0.4288], ["O", "4i", 0.456, 0, 0.6679], ["Cl", "4i", 0.3188, 0, 0.9311]]}}, "values": {"formation_energy_eV_per_atom": -3.371, "energy_above_hull_meV_per_atom": 0, "band_gap_eV": 1.15, "gap_is_direct": true, "least_direct_gap_eV": 1.15, "density_g_per_cm3": 7.05, "volume_Å3_per_atom": 14.94, "magnetic_order": "antiferromagnetic", "kind_of_order_is_decided_in_this_method": false, "net_moment_μB_per_formula_unit": 0.0, "band_gap_with_spin_orbit_eV": 1.07, "dimensions_of_bonding": 3, "is_polar": false, "nearest_neighbours_Å": {"Ta–O": 1.91, "Ce–O": 2.42, "Ce–Cl": 2.89}, "neighbours": {"Ce": "6 O at 2.42 to 2.61 Å and 3 Cl (1 at 2.89 and 2 at 2.91 Å)", "Ta": "6 O (5 at 1.91 to 1.99 and 1 at 2.26 Å) [TaO₆ octahedron, uneven bonds, angles 72 to 109°]", "O1": "2 Ta at 1.91 Å (180° apart)", "O2": "2 Ta at 1.93 and 2.26 Å (106° apart) and 2 Ce at 2.61 Å", "O3": "1 Ta at 1.98 Å and 3 Ce (1 at 2.42 and 2 at 2.50 Å)", "O4": "2 Ta at 1.99 Å (167° apart) and 1 Ce at 2.51 Å", "Cl": "3 Ce (1 at 2.89 and 2 at 2.91 Å)"}, "shortest_distances_of_other_pairs_Å": {"Ce–Ta": 3.36, "Ta–Ta": 3.37, "Ce–Ce": 3.94}, "lowest_mixture_of_other_formulas": [{"formula": "CeTa3O9", "space_group": "P2_1/m", "share_of_atoms": 0.6, "formation_energy_eV_per_atom": -3.409, "structure_is_by_analogy": true}, {"formula": "Ce3TaO4Cl6", "space_group": "P6_3/m", "share_of_atoms": 0.215, "formation_energy_eV_per_atom": -3.11, "structure_is_from": "the Materials Project"}, {"formula": "CeOCl", "space_group": "P4/nmm", "share_of_atoms": 0.185, "formation_energy_eV_per_atom": -3.513, "structure_is_from": "the Materials Project"}], "energy_above_that_mixture_meV_per_atom": -7}, "notes_on_the_results": {"notes": ["The lowest orders that were compared lie within 1 meV per magnetic atom of each other, so in this method the crystal would order only below about 10 K, if at all, unless other pairs of spins couple more strongly.", "Through its 6 O and 3 Cl, Ce shares faces with 2 Ce and 2 Ta, edges with 4 Ce, and corners with 3 Ta. Through its 6 O, Ta shares faces with 2 Ce, an edge with 1 Ta, and corners with 3 Ce and 3 Ta (Ta–O–Ta 167 to 180°).", "The relaxed crystal is itself among the listed phases, one built by analogy with a form of Nd₂Ta₂O₇Cl₂.", "The magnetic order is undecided, since the lowest states are too close to rank with confidence.", "Occupations of the f shells' natural orbitals, out of 1 for each spin, with U = 1 eV on Ce: Ce, majority 0.98, 0.02 × 4, 0.01 × 2 and minority 0.02 × 4, 0.01 × 3."]}, "run_times": {"relaxation_and_ground_state": ["The learned potential PET-MAD, first guess at the structure, which DFT may not use (13 atoms): 9 s on 4 vCPUs (Intel Xeon).", "r²SCAN+U single point, 11 runs: from 28 s (13 atoms, 48 k-points, light settings) to 1.9 min (26 atoms, 24 k-points, spin-polarised, light settings) on 4 vCPUs (Intel Xeon), summing to 12 min.", "r²SCAN+U single point, 13 runs (spin-polarised): from 14 s (26 atoms, 3×3×3 k-mesh, light settings) to 2.0 min (26 atoms, 96 k-points) on 16 vCPUs, summing to 8.2 min.", "r²SCAN+U search for the lowest filling of the orbitals, 2 runs (spin-polarised, light settings): 50 s (13 atoms, 15 k-points) and 60 s (26 atoms, 8 k-points) on 4 vCPUs (Intel Xeon).", "r²SCAN+U relaxation (13 atoms, 120 k-points, spin-polarised, 9 steps): 1.9 min on 16 vCPUs (AMD EPYC).", "r²SCAN+U single point with band energies, 3 runs (26 atoms, spin-polarised): from 55 s (3×3×3 k-mesh, bands at 13 k-points) to 2.9 min (96 k-points, bands at 124 k-points) on 16 vCPUs (Intel Xeon), summing to 5.1 min.", "r²SCAN+U+SOC single point with band energies (26 atoms, 3×3×3 k-mesh, bands at 13 k-points): 7.5 min on 16 vCPUs (Intel Xeon).", "Together these used 6.9 vCPU-hours."]}}